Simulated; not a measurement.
{"formula": "Ba8Bi4O17", "space_group": "P1", "property": "Seebeck coefficient against doping and temperature", "of": {"carriers": "electrons"}, "method": {"name": "Boltzmann equation at a constant relaxation time, on HSE06's bands with spin–orbit coupling, as our own script fitted them to its levels and r²SCAN's", "program": "The DFT code and BoltzTraP2 26.3.1", "known_error": "In our only tests with gaps over 1 eV in r²SCAN, on three oxides and TiCoSb, whose gaps reach 2.2 eV, it fell short of all 14 measured coefficients, typically by a third. Our checks add no k-points between the lines that a note describes, so a value can occasionally be off by several times what they show, above all where many bands cross near an edge, as in a supercell."}, "notes": ["Each mass is that of one parabolic band with as many electrons and the same conductivity or Seebeck coefficient.", "While one sign of carrier conducts, the coefficient depends on how the relaxation time changes with energy, and not on its length. The second set of values has scattering in proportion to the density of states, which in doped crystals missed measurements by more, nearly always falling short, and sometimes had the wrong sign.", "The highest power factor is sought among the dopings of 10¹⁷ to 10²¹ per cm³ that give the coefficient the carriers' own sign, and leave the Fermi level within 0.5 eV of the gap.", "Doping only moves the Fermi level in the static crystal's bands, which is crude at 10²¹ per cm³. Phonon drag and polarons are left out, and whether the crystal can be so doped or so heated isn't calculated.", "The remaining notes are on the crystal's structure and ground state.", "The gap in r²SCAN is typically 20 to 30% too narrow, by our tests."], "caution": "Some of these results are doubtful; see the notes after them.", "structure": {"cell": {"a": 6.281, "b": 6.312, "c": 14.055, "alpha": 102.6, "beta": 102.38, "gamma": 90.25}, "sites": [["Ba", "1a", 0, 0, 0], ["Ba", "1a", 0.0845, 0.6147, 0.1698], ["Ba", "1a", 0.1819, 0.2287, 0.321], ["Ba", "1a", 0.3598, 0.3812, 0.6905], ["Ba", "1a", 0.5073, 0.495, 0.0008], ["Ba", "1a", 0.6472, 0.7251, 0.3207], ["Ba", "1a", 0.7621, 0.3086, 0.4933], ["Ba", "1a", 0.8612, 0.9127, 0.6879], ["Bi", "1a", 0.2684, 0.805, 0.5044], ["Bi", "1a", 0.428, 0.9435, 0.8431], ["Bi", "1a", 0.5946, 0.1034, 0.1624], ["Bi", "1a", 0.9259, 0.4489, 0.8368], ["O", "1a", -0.0025, 0.5995, 0.4333], ["O", "1a", 0.0754, 0.0514, 0.5573], ["O", "1a", 0.0698, 0.5409, 0.987], ["O", "1a", 0.13, 0.6917, 0.8062], ["O", "1a", 0.1727, 0.2149, 0.8156], ["O", "1a", 0.3296, 0.9337, 0.1832], ["O", "1a", 0.4195, 0.3858, 0.1864], ["O", "1a", 0.4231, 0.7881, 0.6467], ["O", "1a", 0.4311, 0.0451, -0.0017], ["O", "1a", 0.4246, 0.0112, 0.4426], ["O", "1a", 0.4478, 0.5578, 0.4385], ["O", "1a", 0.6736, 0.6756, 0.8588], ["O", "1a", 0.7157, 0.1924, 0.8548], ["O", "1a", 0.7522, 0.8179, 0.1253], ["O", "1a", 0.7617, 0.1308, 0.3125], ["O", "1a", 0.783, 0.3551, 0.6841], ["O", "1a", 0.8417, 0.2823, 0.1337]], "relaxed_in": "r²SCAN", "starting_structure": "a calculated one from the Alexandria database"}, "values": {"net_doping_per_cm3": [1e+18, 1e+19, 1e+20, 1e+21], "seebeck_coefficient_microvolt_per_K": {"300 K": [-493, -296, -118, -13], "600 K": [-574, -376, -185, -25], "900 K": [-615, -417, -222, -37]}, "seebeck_coefficient_with_scattering_by_density_of_states_microvolt_per_K": {"300 K": [-469, -270, -76, 4], "600 K": [-537, -339, -152, 5], "900 K": [-582, -384, -192, -2]}, "seebeck_coefficient_by_axis_microvolt_per_K": {"best conducting": {"300 K": [-492, -294, -114, -13], "600 K": [-571, -374, -183, -25], "900 K": [-614, -416, -221, -37]}, "second": {"300 K": [-495, -297, -121, -13], "600 K": [-576, -379, -187, -25], "900 K": [-617, -419, -223, -36]}, "third": {"300 K": [null, null, null, null], "600 K": [null, null, null, null], "900 K": [null, null, null, null]}}, "conductivity_over_relaxation_time_1e18_per_ohm_m_s": {"300 K": [0.044, 0.45, 4.5, 37], "600 K": [0.044, 0.44, 4.4, 35], "900 K": [0.043, 0.42, 4.2, 31]}, "conductivity_over_relaxation_time_by_axis_1e18_per_ohm_m_s": {"best conducting": {"300 K": [0.072, 0.72, 7.2, 57], "600 K": [0.07, 0.7, 6.9, 54], "900 K": [0.067, 0.67, 6.5, 49]}, "second": {"300 K": [0.062, 0.62, 6.3, 53], "600 K": [0.063, 0.63, 6.3, 50], "900 K": [0.061, 0.61, 6.0, 45]}, "third": {"300 K": [null, null, null, null], "600 K": [null, null, null, null], "900 K": [null, null, null, null]}}, "undoped_seebeck_coefficient_microvolt_per_K": {"900 K": -116}, "undoped_seebeck_coefficient_with_scattering_by_density_of_states_microvolt_per_K": {"900 K": 69}, "undoped_seebeck_coefficient_by_axis_microvolt_per_K": {"best conducting": {"900 K": -143}, "second": {"900 K": -90}, "third": {"900 K": null}}, "undoped_conductivity_over_relaxation_time_1e18_per_ohm_m_s": {"900 K": 0.00032}, "undoped_conductivity_over_relaxation_time_by_axis_1e18_per_ohm_m_s": {"best conducting": {"900 K": 0.00049}, "second": {"900 K": 0.00047}, "third": {"900 K": null}}, "undoped_carriers_of_each_sign_per_cm3": {"900 K": 4100000000000000.0}, "fermi_level_above_the_conduction_band_bottom_eV": {"300 K": [-0.09, -0.03, 0.06, 0.4], "600 K": [-0.23, -0.1, 0.04, 0.38], "900 K": [-0.38, -0.2, 0.0, 0.36]}, "conductivity_mass_in_electron_masses": {"300 K": [0.63, 0.63, 0.63, 0.77], "600 K": [0.64, 0.64, 0.64, 0.82], "900 K": [0.66, 0.66, 0.67, 0.9]}, "seebeck_mass_in_electron_masses": {"300 K": [1.0, 0.98, 0.95, 0.44], "600 K": [0.93, 0.93, 0.91, 0.42], "900 K": [0.86, 0.86, 0.83, 0.41]}, "highest_power_factor_over_relaxation_time_1e10_W_per_m_K2_s": {"300 K": 6.2, "600 K": 16, "900 K": 22}, "doping_at_that_power_factor_per_cm3": {"300 K": 1e+20, "600 K": 2e+20, "900 K": 2e+20}, "seebeck_coefficient_at_that_power_factor_microvolt_per_K": {"300 K": -120, "600 K": -153, "900 K": -168}, "gap_of_these_bands_eV": 1.6}, "ground_state": {"method": "r²SCAN", "program": "dft", "energy_above_hull_meV_per_atom": 12, "magnetic_order": "none"}, "notes_on_the_results": {"notes": ["The bands are r²SCAN's, corrected by a fit to HSE06's own levels at 35 k-points. Near the edges the fit misses a point that is left out of it by about 4 meV, on average.", "The bands have a gap of 1.60 eV, against a gap of 1.12 eV in r²SCAN with spin–orbit coupling.", "The sums count the calculated bands' states within 1.2 eV of the band edges, with BoltzTraP2's limit on the Fermi function's argument (fd._FD_XMAX) set to 60. For the second set, our script finds the mean squared velocity at each energy in bins of 0.005 meV, on up to eight randomly shifted k-meshes.", "BoltzTraP2 interpolated the bands from 616 k-points that symmetry leaves distinct, and misses further points near the edges by about 1 meV. The crystal's lattice planes lie up to 13.4 Å apart, so each k-point near a band edge was put on a line of 12 across the zone, at right angles to those planes. As a check, the sums were repeated with lines of half as many, and with a Fourier series that is smoother from one line to the next, each time with other random shifts. That changes the given tables of Seebeck coefficients and conductivities by 5% or less, with a coefficient's size taken as at least 86 μV/K and at most 500. Any that it changes by over 5%, or doesn't give, is null, as is an axis's coefficient wherever its conductivity is. So is any mass or power factor that rests on one, or itself changes by over 10%, or whose best doping isn't settled. The values along an axis are null wherever it conducts under 2% as well as the best, since the fit's errors of a few meV can exceed the bands' own dispersion along it.", "The undoped values hang on the gap, and the coefficient above all on the assumption that electrons and holes have the same relaxation time. At 900 K the two sets disagree even in its sign, so the bands alone don't settle it. At 900 K they hold only for a perfect crystal, since a real one's defects can outnumber so few carriers. At 300 and 600 K so few carriers cross the gap that they aren't given.", "The values without an axis are for grains of all orientations side by side. In so low a symmetry the axes are the conductivity's principal ones, which are found anew at each doping and temperature. It can conduct under 5% as well along the third as it does at best, so the coefficient there is of little use."]}, "run_times": {"this_property": ["r²SCAN+SOC single point with band energies, 9 runs (29 atoms, 24 k-points): from 47 s (bands at 5 k-points) to 2.4 min (bands at 65 k-points) on 16 vCPUs (AMD EPYC), summing to 17 min.", "Gaussian-process model of a hybrid's correction to the bands, 3 runs: 2 s each on 4 vCPUs (AMD EPYC), summing to 6 s.", "HSE06+SOC single point with band energies, 5 runs (29 atoms, 9 k-points, bands at 6 k-points, light settings): 3.0 to 3.2 min each on 32 vCPUs (AMD EPYC), summing to 15 min.", "r²SCAN+SOC single point with band energies, 4 runs (29 atoms, 24 k-points): from 8.3 min to 9.2 min (both of those: bands at 61 k-points) on 16 vCPUs (Intel Xeon), summing to 36 min.", "BoltzTraP2, band interpolation and Boltzmann transport, 3 runs (29 atoms, 10 bands): from 10 s (409 irreducible k-points) to 13 s (616 irreducible k-points) on 4 vCPUs (Intel Xeon), summing to 34 s.", "Together these used 22 vCPU-hours."]}}